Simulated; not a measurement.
{"formula": "LaBi2TaO7", "space_group": "Imma", "property": "relaxed structure and formation energy", "method": {"name": "r²SCAN", "program": "dft", "known_error": "On oxides and halides in our tests, it missed measured formation enthalpies by 0.07 eV per atom and volumes by 1% on average. Its competing phases and elements may have used one too. Put on one zero, their energies agreed within 0.13 meV per atom in nine of ten, but about one magnetic run in fifty ended in another state."}, "notes": ["A learned potential took the relaxation's first steps, and DFT finished it. No distortion of lower symmetry was looked for, except any that an order of spins or orbitals brings, so the crystal may be unstable against one.", "The values with spin–orbit coupling rest on a further run, with no atom moved. All the others leave it out. In our tests on four compounds of Pb, formation energies lay 0.12 eV per atom below measured enthalpies on average without the coupling, and 0.03 below with it.", "The hull is built from a list of measured and predicted phases of these elements, in the same method. Most of those were relaxed by a learned potential and then loosely by DFT, which in a few left the potential's cell as it was.", "In our tests the cohesive energies of 22 transition metals missed by 0.4 eV per atom on average, and a compound carries its elements' errors in proportion.", "Without spin–orbit coupling, which lowers free atoms of Tl, Pb, Bi and Po, the cohesive energy is too high.", "A label such as Bi1 counts that element's sites, in the structure's order.", "Our list of phases has no other structure of this formula, so none was compared.", "The relaxed crystal is itself among the listed phases, one from the Materials Project.", "With spin–orbit coupling a gap in r²SCAN is usually too narrow, so it needn't be nearer the real one than the gap without."], "structure": {"cell": {"a": 7.674, "b": 7.787, "c": 11.022}, "sites": [["La", "4c", 0.25, 0.25, 0.25], ["Bi", "4a", 0, 0, 0], ["Bi", "4d", 0.25, 0.25, 0.75], ["Ta", "4b", 0, 0, 0.5], ["O", "4e", 0, 0.25, 0.1284], ["O", "4e", 0, 0.25, 0.4725], ["O", "4e", 0, 0.25, 0.869], ["O", "16j", 0.1905, 0.0115, 0.6233]], "relaxed_in": "r²SCAN", "before_relaxation": {"source": "a calculated one from the Materials Project", "space_group": "Imma", "cell": {"a": 7.777, "b": 7.844, "c": 11.11}, "sites": [["La", "4c", 0.25, 0.25, 0.25], ["Bi", "4a", 0, 0, 0], ["Bi", "4d", 0.25, 0.25, 0.75], ["Ta", "4b", 0, 0, 0.5], ["O", "4e", 0, 0.25, 0.1303], ["O", "4e", 0, 0.25, 0.4824], ["O", "4e", 0, 0.25, 0.8683], ["O", "16j", 0.1896, 0.0077, 0.6242]]}}, "values": {"formation_energy_eV_per_atom": -2.424, "energy_above_hull_meV_per_atom": 80, "cohesive_energy_eV_per_atom": 5.73, "band_gap_eV": 2.17, "gap_is_direct": false, "least_direct_gap_eV": 2.31, "density_g_per_cm3": 8.57, "volume_Å3_per_atom": 14.97, "magnetic_order": "none", "formation_energy_with_spin_orbit_eV_per_atom": -2.329, "band_gap_with_spin_orbit_eV": 1.51, "least_direct_gap_with_spin_orbit_eV": 1.65, "dimensions_of_bonding": 3, "is_polar": false, "nearest_neighbours_Å": {"Ta–O": 1.97, "Bi–O": 2.32, "La–O": 2.34}, "neighbours": {"La": "8 O (2 at 2.34, 4 at 2.51 and 2 at 3.11 Å)", "Bi1": "8 O (2 at 2.41, 2 at 2.42 and 4 at 2.74 Å)", "Bi2": "6 O (2 at 2.32 and 4 at 2.37 Å) [BiO₆ octahedron, angles 77 to 103°]", "Ta": "6 O (2 at 1.97 and 4 at 2.00 Å) [TaO₆ octahedron, angles 86 to 94°]", "O1": "2 La at 2.34 Å and 2 Bi at 2.41 Å", "O2": "2 Ta at 1.97 Å (162° apart) and 2 La at 3.11 Å", "O3": "4 Bi (2 at 2.32 and 2 at 2.42 Å)", "O4": "1 Ta at 2.00 Å, 2 Bi at 2.37 and 2.74 Å and 1 La at 2.51 Å"}, "shortest_distances_of_other_pairs_Å": {"La–La": 3.84, "Bi–Bi": 3.84, "Bi–Ta": 3.84, "La–Bi": 3.88, "La–Ta": 3.88, "Ta–Ta": 3.89}, "lowest_mixture_of_other_formulas": [{"formula": "LaTaO4", "space_group": "P2_1/c", "share_of_atoms": 0.545, "formation_energy_eV_per_atom": -3.521, "structure_is_from": "the Materials Project"}, {"formula": "Bi2O3", "space_group": "P2_1/c", "share_of_atoms": 0.455, "formation_energy_eV_per_atom": -1.284, "structure_is_from": "the Materials Project"}], "energy_above_that_mixture_meV_per_atom": 80}, "notes_on_the_results": {"notes": ["Through its 8 O, La shares edges with 2 La, 6 Bi and 4 Ta. Through its 8 O, Bi1 shares edges with 4 La, 6 Bi and 2 Ta. Through its 6 O, Bi2 shares edges with 2 La and 4 Bi, and corners with 2 Bi (Bi–O–Bi 111°) and 4 Ta. Through its 6 O, Ta shares edges with 4 La and 2 Bi, and corners with 4 Bi and 2 Ta (Ta–O–Ta 162°).", "The formation energy is relative to double hcp La, rhombohedral Bi, bcc Ta and O₂ molecules.", "No moments survive from a start with parallel spins.", "The band gap is indirect, from Γ to the zone-boundary point k = (0.5, 0, 0.5). The least direct gap lies at the zone-boundary point k = (0.5, 0, 0.5). Here k is in the reciprocal axes of the conventional cell.", "Without spin–orbit coupling, a wide gap in r²SCAN of an oxide of Bi is typically within about 10% of the measured edge of absorption."]}, "run_times": {"relaxation_and_ground_state": ["The learned potential PET-MAD, first guess at the structure, which DFT may not use (22 atoms): 18 s on 4 vCPUs (AMD EPYC).", "r²SCAN single point, 3 runs (22 atoms): from 11 s (3×3×3 k-mesh) to 20 s (5×5×5 k-mesh) on 4 vCPUs (AMD EPYC), summing to 48 s.", "r²SCAN relaxation (22 atoms, 3×3×3 k-mesh, 5 steps): 18 s on 4 vCPUs (AMD EPYC).", "r²SCAN single point with band energies (22 atoms, 3×3×3 k-mesh, bands at 55 k-points): 10 s on 16 vCPUs (AMD EPYC).", "r²SCAN single point with band energies (22 atoms, 3×3×3 k-mesh, bands at 20 k-points): 17 s on 4 vCPUs (AMD EPYC).", "r²SCAN+SOC single point with band energies, 2 runs (22 atoms, 3×3×3 k-mesh): 19 s (bands at 10 k-points) and 22 s (with a search for the band edges over many further k-points) on 16 vCPUs.", "Together these used 20 vCPU-minutes."]}}